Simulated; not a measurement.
{"formula": "K4LaCe3S8", "space_group": "R-3m", "property": "relaxed structure and formation energy", "method": {"name": "r²SCAN+rVV10", "program": "dft", "known_error": "On compounds with a large volume per atom in our tests, it missed measured formation enthalpies by 0.06 eV per atom and volumes by 1.7% on average. Its competing phases and elements may have used any of our builds. Put on one zero, their energies agreed within 0.13 meV per atom in nine of ten, but about one magnetic run in fifty ended in another state."}, "notes": ["A learned potential took the relaxation's first steps, and DFT finished it. No distortion of lower symmetry was looked for, except any that an order of spins or orbitals brings, so the crystal may be unstable against one.", "The hull is built from a list of measured and predicted phases of these elements, in the same method. Most of those were relaxed by a learned potential and then loosely by DFT, which in a few left the potential's cell as it was.", "A label such as K1 counts that element's sites, in the structure's order.", "The formation energy is relative to bcc K, double hcp La, fcc Ce and orthorhombic S₈.", "Our list of phases has no other structure of this formula, so none was compared.", "r²SCAN leaves the 4f electron of trivalent Ce at the Fermi level, which can make an insulator a metal. A partly filled 4f shell has several states in r²SCAN, and a calculation can end in one that is up to 0.1 eV per atom above the lowest.", "r²SCAN+rVV10 can choose the wrong magnetic order, or give one to a crystal that really has none.", "The moment on Ce is the spin alone, without the orbital moment, which opposes the spin and is usually larger."], "caution": "Some of these results are doubtful; see the notes after them.", "structure": {"cell": {"a": 8.465, "c": 21.76}, "sites": [["K", "3a", 0, 0, 0], ["K", "9e", 0.5, 0, 0], ["La", "3b", 0, 0, 0.5], ["Ce", "9d", 0.5, 0, 0.5], ["S", "6c", 0, 0, 0.2366], ["S", "18h", 0.1654, 0.8346, 0.0964]], "relaxed_in": "r²SCAN+rVV10", "before_relaxation": {"source": "a calculated one from the Alexandria database", "space_group": "R-3m", "cell": {"a": 8.479, "c": 22.081}, "sites": [["K", "3a", 0, 0, 0], ["K", "9e", 0.5, 0, 0], ["La", "3b", 0, 0, 0.5], ["Ce", "9d", 0.5, 0, 0.5], ["S", "6c", 0, 0, 0.2351], ["S", "18h", 0.1648, 0.8352, 0.0977]]}}, "values": {"formation_energy_eV_per_atom": -2.159, "energy_above_hull_meV_per_atom": 0, "cohesive_energy_eV_per_atom": 5.01, "band_gap_eV": 0.84, "density_g_per_cm3": 3.59, "volume_Å3_per_atom": 28.13, "magnetic_order": "ferromagnetic", "kind_of_order_is_decided_in_this_method": false, "net_moment_μB_per_formula_unit": 3.0, "dimensions_of_bonding": 3, "is_polar": false, "nearest_neighbours_Å": {"Ce–S": 2.88, "La–S": 2.9, "K–S": 3.21}, "neighbours": {"K1": "6 S at 3.21 Å [KS₆ octahedron, angles 82 to 98°]", "K2": "6 S at 3.23 Å [KS₆ octahedron, angles 82 to 98°]", "La": "6 S at 2.90 Å [LaS₆ octahedron, angles 85 to 95°]", "Ce": "6 S at 2.88 Å [CeS₆ octahedron, angles 85 to 95°]", "S1": "3 Ce at 2.88 Å and 3 K at 3.23 Å", "S2": "2 Ce at 2.88 Å, 1 La at 2.90 Å and 3 K (1 at 3.21 and 2 at 3.23 Å)"}, "lowest_mixture_of_other_formulas": [{"formula": "KCeS2", "space_group": "R-3m", "share_of_atoms": 0.75, "formation_energy_eV_per_atom": -2.144, "structure_is_from": "the Materials Project"}, {"formula": "KLaS2", "space_group": "R-3m", "share_of_atoms": 0.25, "formation_energy_eV_per_atom": -2.205, "structure_is_from": "the Materials Project"}], "energy_above_that_mixture_meV_per_atom": 0}, "notes_on_the_results": {"notes": ["The lowest orders that were compared lie within 1 meV per magnetic atom of each other, so in this method the crystal would order only below about 10 K, if at all, unless other pairs of spins couple more strongly.", "Through its 6 S, La shares edges with 6 Ce. Through its 6 S, Ce shares edges with 2 La and 4 Ce. That count leaves out K.", "The magnetic order is undecided, since the lowest states are too close to rank with confidence.", "Whether the band gap is direct is left open, since the calculated cell is nearly 4 copies of a smaller one, whose bands it folds together.", "Beside the open 4f shell of trivalent Ce, the gap in r²SCAN+rVV10 usually opens at the 4f levels, and one of this size was typically a third of HSE06's in our tests."]}, "run_times": {"relaxation_and_ground_state": ["The learned potential PET-MAD, first guess at the structure, which DFT may not use (16 atoms): 10 s on 4 vCPUs (AMD EPYC).", "r²SCAN+rVV10 single point, 2 runs (16 atoms): 13 s (50 k-points, light settings) and 29 s (3×3×3 k-mesh, spin-polarised) on 4 vCPUs (Intel Xeon).", "r²SCAN+rVV10 single point, 3 runs (32 atoms, spin-polarised): from 8 s (25 k-points, light settings) to 90 s (54 k-points) on 16 vCPUs, summing to 1.9 min.", "r²SCAN+rVV10 relaxation (16 atoms, 50 k-points, spin-polarised, 6 steps): 2.3 min on 16 vCPUs (Intel Xeon).", "r²SCAN+rVV10 single point, 7 runs (spin-polarised): from 24 s (16 atoms, 50 k-points, light settings) to 3.0 min (16 atoms, 108 k-points) on 16 vCPUs, summing to 9.4 min.", "r²SCAN+rVV10 single point with band energies, 2 runs (16 atoms, 108 k-points, spin-polarised): 50 s (bands at 50 k-points) and 86 s (bands at 19 k-points) on 16 vCPUs.", "Together these used 4.3 vCPU-hours."]}}